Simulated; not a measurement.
{"formula": "Rb2BaZn3F12", "space_group": "R-3m", "property": "magnetocrystalline anisotropy and orbital moments", "method": {"name": "r²SCAN with spin–orbit coupling, by second variation with a local stand-in for r²SCAN's exchange–correlation kernel in the spins' response", "program": "dft", "known_error": "On 20 ferromagnetic metals in our tests, given their measured structures and orders, it had the measured easy direction for 15 and the anisotropy constant within a factor of two for 10, but another order can reverse its sign."}, "notes": ["These values belong to the calculated collinear order, which may well not be the real one, and another order would have others.", "The finest k-mesh has 1,400 points, with 156 empty bands and a smearing of 0.1 eV.", "An element's sites are numbered as they come in the structure.", "The remaining notes are on the crystal's structure and ground state.", "Without a U, r²SCAN can turn an insulating oxide or halide with moments into a metal.", "r²SCAN can give a metal moments that are too large, or that the real one lacks, and can choose the wrong order."], "caution": "The crystal's structure or ground state is in some doubt; see the notes after the results.", "values": {"anisotropy_constant_MJ_per_m3": null}, "structure": {"cell": {"a": 7.537, "c": 17.052}, "sites": [["Rb", "6c", 0, 0, 0.3927], ["Ba", "3a", 0, 0, 0], ["Zn", "9d", 0.5, 0, 0.5], ["F", "18h", 0.1261, 0.8739, 0.144], ["F", "18h", 0.1421, 0.8579, 0.7254]], "relaxed_in": "r²SCAN", "starting_structure": "a calculated one from the Alexandria database"}, "ground_state": {"method": "r²SCAN", "program": "dft", "energy_above_hull_meV_per_atom": 12, "magnetic_order": "ferromagnetic", "kind_of_order_is_decided_in_this_method": false}, "notes_on_the_results": {"notes": ["None of the figures below is given as a value, since it is an oxide or a halide that comes out as a metal, which is often false and then spoils the anisotropy.", "Spin–orbit coupling is added to the collinear state by second variation. In r²SCAN the spin moments within atomic spheres are Zn 0.22, F1 0.09, F2 0.14 μB. The net spin moment gives μ₀M = 0.08 T.", "The easy axis comes out as c. Spins at right angles to it, along a, cost 0.047 meV per magnetic atom more, so K = 0.080 MJ/m³, to within about 0.001 from the k-points and their smearing.", "Orbital moments within atomic spheres, in second variation, with the spins along c and then along a, and positive where parallel to the atom's spin: Zn 0.005 and 0.022 μB.", "The remaining notes are on the crystal's structure and ground state.", "The magnetic order is undecided, since the lowest states are too close to rank with confidence.", "The ground state's Fermi level lies about 0.3 eV below a gap of about 6.0 eV, with 2 holes between them for every 18 atoms."]}, "run_times": {"this_property": ["r²SCAN single point with force-theorem magnetic anisotropy, 2 runs (18 atoms, 175 k-points, spin-polarised): 68 s and 2.5 min (1,400-point k-mesh for the non-self-consistent bands) on 16 vCPUs (Intel Xeon).", "pymatgen, Ewald sums of magnetic dipoles: 1 s on 4 vCPUs (Intel Xeon).", "Together these used 58 vCPU-minutes."]}}